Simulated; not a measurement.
{"formula": "Sr3Fe2WO9", "space_group": "C2/m", "property": "magnetic ordering temperature, exchange couplings and magnons", "method": {"name": "r²SCAN linear response, with a classical Monte Carlo", "program": "The DFT code and UppASD 6.0.2", "known_error": "On insulators it came within a fifth of the measured ordering temperature for 10 of 16 in our first test, but within a quarter for only 3 of 11 in a second, where it gave 0.5 to 5 times the measured one."}, "notes": ["The spins are turned slightly, with all the electrons free to relax, and the energy is mapped on E = −Σ J e·e over pairs of unit vectors, so a positive J favours parallel spins.", "The magnons are from linear spin-wave theory without anisotropy.", "The response is on a k-mesh of 24 points, with 612 empty bands and a smearing of 0.05 eV.", "The response leaves out the U with which the crystal was relaxed.", "The Curie–Weiss temperature is much rougher than an ordering temperature, and can have the wrong sign where couplings compete.", "A coupling's neighbours are the number of such pairs that an atom of its first site has, on average.", "With the same couplings, quantum spins S would have mean-field and Curie–Weiss temperatures (S + 1)/S times as large as these classical ones.", "For Cr, Mn, Fe and Ni, r²SCAN's couplings are about 1.1 to 1.7 times too strong (judging by Alaei et al., arXiv:2504.15764). Classical spins order too low, which partly hides that in the temperature.", "An element's sites are numbered as they come in the structure.", "The values leave out spin–orbit coupling.", "The remaining notes are on the crystal's structure and ground state.", "In our tests on oxides, the gap in r²SCAN with a U missed measured ones by 0.5 eV on average, and was about as often too wide as too narrow.", "r²SCAN+U can choose the wrong magnetic order, or give one to a crystal that really has none."], "structure": {"cell": {"a": 17.591, "b": 7.945, "c": 5.555, "beta": 108.25}, "sites": [["Sr", "4g", 0, 0.233, 0], ["Sr", "8j", 0.159, 0.2408, 0.657], ["Fe", "2c", 0, 0, 0.5], ["Fe", "2d", 0, 0.5, 0.5], ["Fe", "4i", 0.1641, 0, 0.164], ["W", "4i", 0.3326, 0, 0.8348], ["O", "4h", 0, 0.2555, 0.5], ["O", "4i", 0.0778, 0, 0.3056], ["O", "4i", 0.0936, 0, 0.8237], ["O", "4i", 0.2419, 0, 0.5362], ["O", "4i", 0.2661, 0, 0.0486], ["O", "4i", 0.4014, 0, 0.6253], ["O", "4i", 0.4257, 0, 0.1282], ["O", "8j", 0.1694, 0.2585, 0.169]], "relaxed_in": "r²SCAN+U (U = 2.5 eV on Fe and 3 eV on W)", "starting_structure": "a guess, made by putting other elements into another crystal's structure, and relaxing or resizing it with learned potentials"}, "values": {"neel_temperature_K": 341, "mean_field_temperature_K": 746, "curie_weiss_temperature_K": -674, "model_keeps_the_order": true, "magnon_bandwidth_meV": 146, "fastest_magnon_speed_km_per_s": 11, "slowest_magnon_speed_km_per_s": 7.3, "mean_spins_with_what_they_induce_μB": {"Fe1": 4.6, "Fe2": 4.85, "Fe3": 4.84}, "chief_couplings": [{"pair": "Fe1–Fe3", "distance_Å": 3.9, "neighbours": 4, "spins": "opposed", "J_meV": -58.8}, {"pair": "Fe1–Fe2", "distance_Å": 3.97, "neighbours": 2, "spins": "opposed", "J_meV": -46.4}, {"pair": "Fe2–Fe3", "distance_Å": 5.57, "neighbours": 8, "spins": "parallel", "J_meV": -1.0}, {"pair": "Fe2–Fe3", "distance_Å": 7.91, "neighbours": 2, "spins": "opposed", "J_meV": -3.0}, {"pair": "Fe3–Fe3", "distance_Å": 7.94, "neighbours": 2, "spins": "parallel", "J_meV": -4.7}]}, "measured": ["Measured on Sr3WFe2O9 (phase not stated): Néel temperature 317 K."], "ground_state": {"method": "r²SCAN+U", "program": "dft", "energy_above_hull_meV_per_atom": 0, "magnetic_order": "antiferromagnetic"}, "notes_on_the_results": {"notes": ["In this calculation it is an insulator.", "All of one atom's couplings add up to: Fe1 +333, Fe2 +97.4, Fe3 +116 meV. In such a sum each counts as positive where it favours this order. The model fades them out between 7 and 14 Å, and each sum is of the faded ones, though the chief couplings are given whole. In the model, parallel spins lie 172 meV per spin above this order, with the structure held.", "In the model this order is stable against every small turn, so no spiral, canting or other order lies lower."]}, "run_times": {"this_property": ["r²SCAN single point (60 atoms, 24 k-points, spin-polarised, light settings): 16 s on 16 vCPUs (AMD EPYC).", "r²SCAN single point with exchange couplings (60 atoms, 24 k-points, spin-polarised): 15 min on 32 vCPUs (AMD EPYC).", "UppASD, classical Heisenberg Monte Carlo temperature scan with the model's ground state and spin waves (8 spins and 472 couplings per cell, supercells of some thousands of spins): 25 s on 16 vCPUs (AMD EPYC).", "Together these used 8.4 vCPU-hours."]}}